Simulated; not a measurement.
{"formula": "BaYCuSe3", "space_group": "Cmcm", "property": "band gap", "method": {"name": "HSE06, without phonons or spin–orbit coupling, but for the values that name the coupling", "program": "dft", "known_error": "In our tests on 80 compounds of Cu or Ag, HSE06 missed the measured gap by 0.35 eV on average, and was usually too narrow."}, "notes": ["Coordinates of k are in the reciprocal axes of the conventional cell."], "values": {"band_gap_eV": 1.77, "gap_type": "indirect", "valence_top_at": "Γ", "conduction_bottom_at": "zone-boundary point k = (0, 1, 0)", "least_direct_gap_eV": 2.09, "least_direct_gap_at": "zone-boundary point k = (0, 1, 0)", "band_gap_with_spin_orbit_eV": 1.72}, "structure": {"cell": {"a": 4.148, "b": 13.908, "c": 10.591}, "sites": [["Ba", "4c", 0, 0.2538, 0.25], ["Y", "4a", 0, 0, 0], ["Cu", "4c", 0, 0.5329, 0.25], ["Se", "4c", 0, 0.9321, 0.25], ["Se", "8f", 0, 0.3649, 0.5617]], "relaxed_in": "r²SCAN+rVV10", "starting_structure": "a calculated one from the Open Quantum Materials Database"}, "ground_state": {"method": "r²SCAN+rVV10", "program": "dft", "energy_above_hull_meV_per_atom": 0, "band_gap_eV": 1.19, "magnetic_order": "none"}, "notes_on_the_results": {"notes": ["The gap with spin–orbit coupling is HSE06's, less the 0.05 eV that the coupling takes from the gap in r²SCAN on this structure.", "The remaining notes are on the crystal's structure and ground state.", "The crystal's relaxation began in space group Pnma with 24 atoms in the primitive cell, and ended within 0.03 Å of the higher symmetry of space group Cmcm."]}, "run_times": {"this_property": ["HSE06 single point with band energies (12 atoms, 81 k-points, bands at 4 k-points): 93 s on 16 vCPUs (Intel Xeon).", "r²SCAN single point, 2 runs (12 atoms): 8 s (48 k-points) and 13 s (144 k-points) on 4 vCPUs (AMD EPYC).", "r²SCAN single point with band energies, 2 runs (12 atoms, 48 k-points): 9 s (bands at 8 k-points) and 15 s (bands at 52 k-points) on 4 vCPUs (AMD EPYC).", "r²SCAN+SOC single point with band energies (12 atoms, 48 k-points, with a search for the band edges over many further k-points): 13 s on 16 vCPUs (AMD EPYC).", "Together these used 31 vCPU-minutes.", "Of these, the runs added for a study of the band edges with spin–orbit coupling (methods run: r²SCAN, r²SCAN+SOC) used 6.5 vCPU-minutes.", "A calculation may also rest on runs that weren't added for it."]}}